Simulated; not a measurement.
{"formula": "NaAg2PuBr6", "space_group": "R-3", "property": "band gap", "method": {"name": "HSE06, without phonons or spin–orbit coupling", "program": "dft", "known_error": "We have no test on such magnets, and in our tests on four magnetic dioxides of actinides HSE06 missed the measured gap by 0.3 eV on average."}, "notes": ["The least direct gap is taken within one spin.", "Spin–orbit coupling, which is left out, splits a partly filled f shell, and may change this gap markedly.", "Coordinates of k are in the reciprocal axes of the conventional cell.", "The remaining notes are on the crystal's structure and ground state.", "A partly filled 5f shell has several states in r²SCAN, and a calculation can end in one that is up to 0.1 eV per atom above the lowest, with another gap and another ranking of the magnetic orders.", "r²SCAN puts the filled 5f levels of plutonium too high and the empty ones too low, so the real gap may be much wider than r²SCAN's, as it was by 1.5 to 2 eV in our tests of three dioxides.", "r²SCAN+rVV10 can choose the wrong magnetic order, or give one to a crystal that really has none."], "caution": "The crystal's structure or ground state is in some doubt; see the notes after the results.", "values": {"band_gap_eV": 3.27, "gap_type": "indirect, but nearly direct", "least_direct_gap_eV": 3.28, "least_direct_gap_at": "zone-boundary point k = (0.5, 0, 0.5)", "band_gap_with_spin_orbit_eV": null}, "structure": {"cell": {"a": 7.023, "c": 20.478}, "sites": [["Na", "3a", 0, 0, 0], ["Ag", "6c", 0, 0, 0.1704], ["Pu", "3b", 0, 0, 0.5], ["Br", "18f", 0.0002, 0.3332, 0.5822]], "relaxed_in": "r²SCAN+rVV10", "starting_structure": "a calculated one from the Alexandria database"}, "ground_state": {"method": "r²SCAN+rVV10", "program": "dft", "energy_above_hull_meV_per_atom": 28, "band_gap_eV": 1.1, "band_gap_with_spin_orbit_eV": 0.96, "magnetic_order": "ferromagnetic", "kind_of_order_is_decided_in_this_method": false}, "notes_on_the_results": {"notes": ["Both edges belong to the majority spin.", "HSE06 with spin–orbit coupling isn't set up here for magnets. The change that the coupling makes in r²SCAN+rVV10 would leave a gap of 3.13 eV, but what it does to this partly filled shell there needn't hold in HSE06.", "The remaining notes are on the crystal's structure and ground state.", "The crystal's relaxation moved far from the starting structure.", "The crystal's relaxation began in space group R3 with 10 atoms in the primitive cell, and ended within 0.03 Å of the higher symmetry of space group R-3.", "The ground state's moments on plutonium are the spins alone, without the orbital moments that spin–orbit coupling brings. The real moments on plutonium, and their order, may be quite different, or they may vanish.", "The magnetic order is undecided, since the lowest states are too close to rank with confidence.", "A distortion to a lower symmetry strains the crystal by up to 0.4%, which is averaged out in the structure that is given."]}, "run_times": {"this_property": ["HSE06 single point with band energies, 2 runs (10 atoms, 3×3×3 k-mesh, bands at 9 k-points, spin-polarised): 6.6 to 12 min each on 16 vCPUs (Intel Xeon).", "PBEsol+U single point, 2 runs (10 atoms, 8 k-points, spin-polarised): 12 to 88 s each on 4 vCPUs (Intel Xeon).", "PBEsol+U search for the lowest filling of the orbitals (10 atoms, 8 k-points, spin-polarised, light settings): 2.0 min on 4 vCPUs (Intel Xeon).", "Together these used 5.3 vCPU-hours."]}}